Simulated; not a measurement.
{"material": "amorphous Si₆₇Ca₃₃ oxide", "family": "silicate glasses and oxynitrides", "design": {"base": "Si", "second": "Ca", "second_percent": 33, "third": null, "third_percent": 0, "fourth": null, "fourth_percent": 0, "nitrogen": 0}, "nominal_atomic_percent": {"Ca": 12.36, "O": 62.55, "Si": 25.09}, "method": "The learned potential PET-MAD-S 1.6 cooled 6 melts of about 100 atoms (starting temperature 3700 to 4300 K) at 81 to 95 K/ps, with its pressure corrected to DFT's, to 45% of their starting temperature, and then to 300 K in a few ps. r²SCAN+rVV10 then relaxed each glass's atoms and volume at 0 K. Springs kept the hot anions from pairing. So fast a quench leaves more disorder than a real glass has, and the composition may really crystallise or unmix. VASP then calculated the cells in r²SCAN+rVV10 at one k-point, without spin. A cell counts as relaxed if no force is over 0.15 eV/Å. A learned potential proposes how the ions follow a strain or a field, and directions in which it slides are pinned. That can leave one cell's modulus a fifth too high. The moduli are Voigt's averages, an upper bound. Neighbours are counted within 1.32 times the cation's usual distance to its three nearest anions, and their means are over the cations. The mean bond length averages each kind of bond's median. The formation energy is from the elements' crystals and molecules, whose runs had their own cutoff and k-meshes, with no correction. The electrons' responses are plain r²SCAN's. The spectrum is of independent electrons on a finer mesh, with the empty bands raised by HSE06's shift. Tauc's line is fitted where α is 30,000 to 200,000 per cm, and no gap is given where it ends well below the cells' lowest transitions. The index is at 633 nm, from ε∞ in a finite field, with that spectrum's dispersion.", "check_against_measurements": {"summary": "Against measurements on dense films and bulk glasses of oxides and oxynitrides, this method's mean error, and its root-mean-square error in a change, were: density 1% low and 5% (45 cases); Young's modulus 18% low and 21% (29 cases); index 1% high and 3% (34 cases); dielectric constant κ 3% low and 37% (76 cases); Tauc gap 13% low and 23% (31 cases, and 1 with no value). Over amorphous materials of all sorts, they were 1% high and 2% for 50 bond lengths, and 1% high and 13% for 53 coordination numbers. No formation energy or thermal conductivity was compared.", "properties": {"density": {"bar": "met", "least_change_taken_as_resolved": "12%"}, "Young's modulus": {"bar": "missed, with an error in a change of 21% (23% among films), against a bar of 11% and 64% for predicting no change", "least_change_taken_as_resolved": "26%"}, "refractive index": {"bar": "missed, with an error in a change of 4.1% among films, against a bar of 3.5% and 19% for predicting no change", "least_change_taken_as_resolved": "7%"}, "dielectric constant κ": {"bar": "missed, with an error in a change of 37% (45% among films), against a bar of 15% and 90% for predicting no change", "least_change_taken_as_resolved": "57%"}, "Tauc gap": {"bar": "missed, with an error in a change of 23%, against a bar of 9% and 39% for predicting no change", "least_change_taken_as_resolved": "26%"}, "mean bond length": {"bar": "missed, with an error in a change of 2.7% among films, against a bar of 2% and 22% for predicting no change", "least_change_taken_as_resolved": "4%"}, "mean coordination number": {"bar": "missed, with an error in a change of 13% (15% among films), against a bar of 10% and 69% for predicting no change", "least_change_taken_as_resolved": "17%"}}}, "density_g_per_cm3": {"mean": 2.645, "standard_error": 0.018, "cells": 6}, "youngs_modulus_gpa": {"mean": 72.314, "standard_error": 1.731, "cells": 6}, "refractive_index": {"mean": 1.582, "standard_error": 0.005, "cells": 4}, "static_dielectric_constant": {"mean": 6.726, "standard_error": 0.228, "cells": 4}, "tauc_gap_ev": {"mean": 6.443, "standard_error": 0.034, "cells": 4}, "mean_coordination": {"mean": 4.625, "standard_error": 0.031, "cells": 6}, "mean_bond_length_angstrom": {"mean": 1.939, "standard_error": 0.006, "cells": 6}, "formation_energy_ev_per_atom": {"mean": -3.127, "standard_error": 0.006, "cells": 6}, "reuss_lower_bound_on_youngs_modulus_gpa": 58.849, "neighbours": {"Ca": {"O": {"number": 5.892, "median_distance_angstrom": 2.372}}, "O": {"Ca": {"number": 1.166, "median_distance_angstrom": 2.372}, "Si": {"number": 1.604, "median_distance_angstrom": 1.625}}, "Si": {"O": {"number": 4.0, "median_distance_angstrom": 1.625}}}, "spectrum": {"note": "Near and below the gap it includes the defect states that so fast a quench leaves.", "photon_energy_ev": [5.4, 5.9, 6.4, 6.9, 7.4, 7.9, 8.4, 8.9, 9.4], "epsilon_2": [0.0, 0.003, 0.02, 0.088, 0.185, 0.378, 0.674, 1.078, 1.584]}, "notes_on_the_results": {"remarks": ["HSE06's highest filled and lowest empty levels at Γ, which may be a defect's, lie 5.97, 5.56, 5.35, 5.64 eV apart in the cells. It puts the six levels on each side of the gap 1.18 eV further apart, on average, than r²SCAN does.", "Tauc's line is fitted to the cells' mean r²SCAN spectrum of independent electrons, raised by that much, where α is 30,000 to 200,000 cm⁻¹. α first reaches 10,000 cm⁻¹ at 6.65 eV and 100,000 cm⁻¹ at 8.10 eV.", "The cells' own indices are 1.577, 1.589, 1.591, 1.572, and those cells' mean density is 2.629 g/cm³."]}, "run_times": ["melt and quench on the learned potential PET-MAD-S 1.6 (with VASP's single points, to correct its pressure), 6 runs (99 to 101 atoms): 5,994 to 7,785 s each on 4 vCPUs (AMD EPYC).", "r²SCAN+rVV10 relaxation in VASP, 6 runs (99 to 101 atoms): 273 to 1,061 s each on 16 vCPUs (AMD EPYC, Intel Xeon).", "r²SCAN response to a field in VASP, 4 runs (99 to 101 atoms): 847 to 1,763 s each on 16 vCPUs (AMD EPYC, Intel Xeon).", "r²SCAN+rVV10 force constants in VASP, 4 runs (99 to 101 atoms): 529 to 821 s each on 16 vCPUs (AMD EPYC, Intel Xeon).", "r²SCAN+rVV10 elastic constants in VASP, 6 runs (99 to 101 atoms): 810 to 1,422 s each on 16 vCPUs (AMD EPYC).", "HSE06 levels in VASP, 4 runs (99 to 101 atoms): 155 to 305 s each on 16 vCPUs (AMD EPYC).", "r²SCAN optical spectrum in VASP, 4 runs (99 to 101 atoms): 782 to 958 s each on 16 vCPUs (AMD EPYC).", "r²SCAN response to a field in VASP (again, by damped steps, as the Born charges had missed their sum rule) (99 atoms): 3,427 s on 16 vCPUs (AMD EPYC)."]}